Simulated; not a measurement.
{"formula": "CH3ClN4O4", "space_group": "P2_1/c", "property": "band gap", "method": {"name": "HSE06, without phonons or spin–orbit coupling, but for the values that name the coupling", "program": "dft", "known_error": "In our tests on crystals of molecules or rare-gas atoms, HSE06's gap was 2 to 4.6 eV narrower than our G₀W₀'s and 3.8 narrower than one measured band gap, though 0.3 above one edge of absorption."}, "notes": ["HSE06's band edges were sought on its k-mesh, at points where the ground state's bands lie at or near their edges, and where its own levels pointed to a narrower gap. So a place that symmetry doesn't fix is usually taken from those bands, and is only rough.", "Coordinates of k are in the reciprocal axes of the conventional cell."], "values": {"band_gap_eV": 6.23, "gap_type": "indirect", "valence_top_at": "zone-boundary point k = (0.5, 0.5, −0.5)", "conduction_bottom_at": "Γ", "least_direct_gap_eV": 6.27, "least_direct_gap_at": "near k = (0.5, 0.17, 0)", "band_gap_with_spin_orbit_eV": 6.23}, "structure": {"cell": {"a": 4.814, "b": 7.301, "c": 15.54, "beta": 104.17}, "sites": [["C", "4e", 0.0855, 0.2153, 0.1175], ["H", "4e", 0.129, 0.7225, 0.4238], ["H", "4e", 0.134, 0.5566, 0.6673], ["H", "4e", 0.2654, 0.0198, 0.6118], ["N", "4e", 0.2168, 0.0715, 0.1605], ["N", "4e", 0.2786, 0.1529, 0.634], ["N", "4e", 0.488, 0.1149, 0.2018], ["N", "4e", 0.4743, 0.7168, 0.8146], ["Cl", "4e", 0.292, 0.2272, 0.408], ["O", "4e", 0.1081, 0.2405, 0.8198], ["O", "4e", 0.2095, 0.058, 0.4431], ["O", "4e", 0.2622, 0.1214, 0.9648], ["O", "4e", 0.4115, 0.7141, 0.0977]], "relaxed_in": "r²SCAN+rVV10", "starting_structure": "a measured one from the Crystallography Open Database"}, "ground_state": {"method": "r²SCAN+rVV10", "program": "dft", "energy_above_hull_meV_per_atom": 684, "band_gap_eV": 4.74, "magnetic_order": "none"}, "notes_on_the_results": {"notes": ["Spin–orbit coupling doesn't change the gap in r²SCAN on this structure, and so is taken not to change HSE06's.", "The remaining notes are on the crystal's structure and ground state.", "Its volume ends 5% smaller than in the measured structure from which it began. The calculation leaves out thermal and zero-point expansion."]}, "run_times": {"this_property": ["HSE06 single point with band energies (52 atoms, 18 k-points, bands at 7 k-points): 25 s on 16 vCPUs (AMD EPYC).", "r²SCAN single point, 2 runs (52 atoms): 9 s (24 k-points) and 16 s (72 k-points) on 16 vCPUs (Intel Xeon).", "r²SCAN single point with band energies, 2 runs (52 atoms, 24 k-points): 20 s (bands at 19 k-points) and 28 s (bands at 37 k-points) on 16 vCPUs (Intel Xeon).", "r²SCAN+SOC single point with band energies (52 atoms, 24 k-points, with a search for the band edges over many further k-points): 44 s on 16 vCPUs (Intel Xeon).", "Together these used 38 vCPU-minutes.", "Of these, the runs added for a study of the band edges with spin–orbit coupling (methods run: r²SCAN, r²SCAN+SOC) used 31 vCPU-minutes.", "A calculation may also rest on runs that weren't added for it."]}}